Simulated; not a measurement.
{"formula": "ZnIn2Ga2", "space_group": "P4/mbm", "property": "orbital make-up of the electronic states", "method": {"name": "r²SCAN, with Löwdin's projections of the states", "program": "our DFT code", "known_error": "In our tests on 61 crystals, our DFT code and VASP agreed within 0.05 eV on a centre and 1 point on a share nine times in ten, but another choice of orbitals often changes a share by 10 to 60% of itself, and typically moves a centre by 0.1 eV, or by 0.3 for an early metal's d and 0.7 for a metal's p."}, "notes": ["Our DFT code projects the states on free atoms' orbitals, made orthogonal by Löwdin's method, and our own script averages over energy, so counts and shares are approximate.", "A shell's centre is the mean energy of the middle 80% of its filled states, over all its element's atoms, and its marks are the means around their 10% and 90% points. Its count includes its share of the bonds, so a formally empty shell has one too.", "In our tests against measurement (in arXiv:1505.05245 and arXiv:2007.11150), r²SCAN put the d states of Zn and Cd 1.6 to 3.2 eV too high.", "Energies are from the Fermi level, and states are counted down to −17 eV. A shell may have gaps between its marks, so its centre is a mean and needn't be a level. Weight in a distant band can pull a mark far out, and the centre too.", "Densities of states are of both spins, and are converged to about 5%, except beside narrow peaks and in dips. Those at the Fermi level are averaged over about 0.1 eV, so beside a steep edge they take in its tail.", "The rest of the states lies in shells that aren't named, such as most elements' outer s, or in no orbital, as between the atoms. Most metals' empty p shells aren't projected on, so their neighbours' counts and shares take in part of that weight.", "These states are calculated without spin–orbit coupling, which would split In 5p."], "values": {"filled_shells": {"Zn 3d": {"electrons_per_atom": 9.9, "centre_eV": -7.67, "lower_mark_eV": -7.9, "upper_mark_eV": -7.4}, "In 5s": {"electrons_per_atom": 1.3, "centre_eV": -4.37, "lower_mark_eV": -8.6, "upper_mark_eV": -1.0}, "In 5p": {"electrons_per_atom": 1.7, "centre_eV": -3.91, "lower_mark_eV": -8.8, "upper_mark_eV": -0.6}, "Ga 4s": {"electrons_per_atom": 1.3, "centre_eV": -5.78, "lower_mark_eV": -9.6, "upper_mark_eV": -1.4}, "Ga 4p": {"electrons_per_atom": 2.2, "centre_eV": -3.67, "lower_mark_eV": -8.1, "upper_mark_eV": -0.6}}, "states_at_the_fermi_level_per_eV_per_atom": 0.4, "mean_states_per_eV_per_atom_in_ranges_from_the_fermi_level": {"−1.5 to 0 eV": 0.39, "−0.3 to 0 eV": 0.38, "0 to 0.3 eV": 0.35, "0 to 1.5 eV": 0.4}, "shares_at_the_fermi_level_percent": {"Ga 4p": 34, "In 5p": 31, "In 5s": 16, "Ga 4s": 11, "Zn 3d": 1, "the rest": 9}, "states_at_the_fermi_level_per_eV_per_atom_of_its_element": {"Zn 3d": 0.013, "In 5s": 0.16, "In 5p": 0.31, "Ga 4s": 0.11, "Ga 4p": 0.34}}, "structure": {"cell": {"a": 6.641, "c": 4.843}, "sites": [["Zn", "2a", 0, 0, 0], ["In", "4h", 0.1772, 0.6772, 0.5], ["Ga", "4g", 0.362, 0.862, 0]], "relaxed_in": "r²SCAN", "starting_structure": "a calculated one from the Alexandria database"}, "ground_state": {"method": "r²SCAN", "program": "our DFT code", "energy_above_hull_meV_per_atom": 110, "magnetic_order": "none"}, "notes_on_the_results": {"notes": ["Within 1.5 eV of the Fermi level the density of states, per eV and atom and averaged over about 0.1 eV, is highest (0.45) at +0.85 eV. Within 1.5 eV of the Fermi level it is lowest (0.33) at −0.75 eV."]}, "run_times": {"this_property": ["Our DFT code, r²SCAN single point with density of states (10 atoms, 288 k-points, 1,400-point k-mesh for the density of states): 18 s on 16 vCPUs (AMD EPYC)."]}}